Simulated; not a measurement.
{"formula": "Np2C3", "space_group": "I-43d", "property": "Mössbauer parameters", "of": {"nucleus": "237Np"}, "method": {"name": "r²SCAN", "program": "dft", "known_error": "In our tests its isomer shifts missed 6 measured ones by 6 mm/s on average, of a range of 92."}, "notes": ["The parameters are for atoms at rest. They are calculated with harder PAW data than usual. Velocities are for the γ ray of 59.54 keV. The coupling is eQVzz, for the ground level's tabulated quadrupole moment Q of +3886 mb (Stone, IAEA, INDC(NDS)-0833, 2021).", "The isomer shift is against NpAl₂, from the density at the nucleus by a straight line that is fitted to the measured shifts of 6 sites. So few sites, of which only one is in a metal, make the known error itself unsure. The one of Np(VI) was missed by 16 mm/s when it was left out of the fit. We haven't compared this nucleus's calculated couplings with measured ones.", "Spin–orbit coupling is left out, which can move the gradients at and beside Np. In our tests it moved some heavy elements' by next to nothing, and Bi's in Bi₂Se₃ by over half.", "The gradients are those of the magnetic state, whose order, uneven filling of the orbitals or slight distortion can give a site a gradient or an asymmetry that the structure's symmetry forbids.", "The remaining notes are on the crystal's structure and ground state.", "A partly filled 5f shell has several states in r²SCAN, and a calculation can end in one that is up to 0.1 eV per atom above the lowest, with another gap and another ranking of the magnetic orders. In our tests, r²SCAN's volumes for metals with moments on uranium, plutonium or americium ran from 6% too small to 15% too large.", "The ground state's moments on neptunium are the spins alone, without the orbital moments that spin–orbit coupling brings. The real moments on neptunium, and their order, may be quite different, and in many such metals they vanish.", "DFT can miss strong correlation in the 5f bands of neptunium, so the real states at the Fermi level may be quite different.", "r²SCAN can give a metal moments that are too large, or that the real one lacks, and can choose the wrong order."], "caution": "The crystal's structure or ground state is in some doubt; see the notes after the results.", "structure": {"cell": {"a": 8.235}, "sites": [["Np", "16c", 0.0481, 0.0481, 0.0481], ["C", "24d", 0.291, 0, 0.25]], "relaxed_in": "r²SCAN", "starting_structure": "a calculated one from the Materials Project"}, "values": {"sites": {"Np": {"isomer_shift_mm_per_s": 1, "quadrupole_coupling_mm_per_s": null}}}, "ground_state": {"method": "r²SCAN", "program": "dft", "energy_above_hull_meV_per_atom": 0, "magnetic_order": "antiferromagnetic"}, "notes_on_the_results": {"notes": ["At Np the calculation gives a quadrupole coupling eQVzz of −62.62 to −59.25 mm/s, from Vzz = −32.0 to −30.3 and η = 0.09 to 0.14, with Vzz in 10²¹ V/m².", "No quadrupole coupling is given as a value, since the f shell may be partly filled, and this calculation can't be relied on for which of its orbitals are filled.", "No hyperfine field is given, since at Np it usually comes mostly from the 5f electrons' orbital moment, which needs spin–orbit coupling.", "The remaining notes are on the crystal's structure and ground state.", "In its magnetic order, a distortion strains the crystal by up to 0.8% and shifts atoms by up to 0.03 Å, which is averaged out in the structure that is given."]}, "run_times": {"this_property": ["r²SCAN single point with electric field gradients (20 atoms, 9×9×9 k-mesh, spin-polarised, 800 eV cutoff): 12 min on 32 vCPUs (AMD EPYC).", "r²SCAN single point with electric field gradients (20 atoms, 7×7×7 k-mesh, spin-polarised, 800 eV cutoff): 11 min on 16 vCPUs (AMD EPYC).", "Together these used 9.3 vCPU-hours."]}}